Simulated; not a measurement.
{"formula": "Fe2B", "space_group": "I4/mcm", "property": "dilute substitutional solute", "of": {"solute": "Cr"}, "method": {"name": "r²SCAN supercell, relaxed in a fixed cell and corrected for its strain", "program": "dft", "known_error": "In pure non-magnetic metals, plain r²SCAN missed 22 measured heats of solution by 0.13 eV on average and up to 0.5, 32 changes of volume by 0.6 Å³ and up to 3.8, with transition metals' the worst, and 18 bindings with a vacancy by 0.07 eV and up to 0.2, and all three heats at saturation were 0.3 to 0.7 eV too high; no compound was checked; no magnet was checked in this functional."}, "notes": ["Those differ slightly, which adds to the error of any difference between the runs, and can by itself fail a check.", "One atom of Cr took the place of one of Fe or B in a ferromagnetic supercell of 96 atoms that repeats every 10.2 Å, and the atoms were relaxed in the fixed cell. Each of two unlike sites was calculated.", "No site between the atoms was calculated. Each relaxation kept its starting symmetry, so a lower form with less would have been missed. Zero-point motion and the entropy of vibrations are left out.", "The remaining notes are on the crystal's structure and ground state.", "r²SCAN can give a metal moments that are too large, or that the real one lacks, and can choose the wrong order."], "caution": "The crystal's structure or ground state is in some doubt; see the notes after the results.", "values": {"replaces": "Fe", "heat_of_solution_from_its_element_eV": 0.36, "chemical_potential_of_the_replaced_atom_for_that_heat_from_its_element_eV": -0.19, "heat_of_solution_at_saturation_eV": 0.67, "change_of_volume_Å3_per_solute_atom": 0.3, "solute_moment_μB": 0.6}, "structure": {"cell": {"a": 5.09, "c": 4.238}, "sites": [["Fe", "8h", 0.1675, 0.6675, 0], ["B", "4a", 0, 0, 0.25]], "relaxed_in": "r²SCAN", "starting_structure": "a measured one from the Crystallography Open Database"}, "ground_state": {"method": "r²SCAN", "program": "dft", "energy_above_hull_meV_per_atom": 0, "magnetic_order": "ferromagnetic"}, "notes_on_the_results": {"notes": ["Its heat of solution on Fe is 0.36 eV, counted from antiferromagnetic bcc Cr (space group Im-3m). That is for the growth of the host that favours the solute most, with a chemical potential, counted from the element at 0 K, of −0.19 eV for Fe, in equilibrium with solid Fe₃B₂ from OQMD. It would be 2.45 eV on B, in the growth that favours each. At saturation the heat on Fe is 0.67 eV, with chemical potentials, counted from the elements at 0 K, of −0.12 eV for Cr and 0.00 eV for Fe, in equilibrium with elemental Fe and solid CrB from the Materials Project. The higher that is, the less dissolves. r²SCAN puts the magnetic metal Cr too low in energy beside many of its compounds, so a heat that is counted from it may be some tenths of an eV too high, above all where the solute loses its moment.", "Relaxing moves the nearest atoms: 4 B by 0.03 Å inwards on average; 3 Fe by under 0.01 Å on average. By the cell's stress and the host's bulk modulus, each atom of Cr would swell the crystal by 0.3 Å³, or 3% of a mean atom's volume. The Cr has a moment of 0.64 μB, along the host's. It changes the crystal's net moment by −1.88 μB.", "The remaining notes are on the crystal's structure and ground state.", "Learned potentials relaxed some other structures of this formula and put them higher, and DFT didn't calculate them, so one may still be lower."]}, "run_times": {"this_property": ["Choice of a supercell: 2 s on 16 vCPUs (Intel Xeon).", "r²SCAN single point, 6 runs (spin-polarised): from 48 s (6 atoms, 3,200 k-points) to 5.6 min (96 atoms, 200 k-points) on 16 vCPUs, summing to 12 min.", "r²SCAN single point (96 atoms, 200 k-points, spin-polarised): 15 min on 32 vCPUs (Intel Xeon).", "r²SCAN relaxation in a fixed cell, 4 runs (96 atoms, 16 k-points, spin-polarised): from 91 s to 3.3 min (both of those: 4 steps) on 16 vCPUs (AMD EPYC), summing to 8.8 min.", "r²SCAN single point, 2 runs (96 atoms, 16 k-points, spin-polarised): 6.3 to 9.8 min each on 16 vCPUs (AMD EPYC).", "Together these used 18 vCPU-hours.", "Its runs, timed or not, include those on the perfect crystal, but not any shared ones behind its elements' energies and its competing phases."]}}